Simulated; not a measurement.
{"formula": "ZnS2O7", "space_group": "P-1", "property": "Seebeck coefficient against doping and temperature", "of": {"carriers": "holes"}, "method": {"name": "Boltzmann equation at a constant relaxation time, on r²SCAN's bands with spin–orbit coupling", "program": "The DFT code and BoltzTraP2 26.3.1", "known_error": "In our only tests with gaps over 1 eV in r²SCAN, on three oxides and TiCoSb, whose gaps reach 2.2 eV, it fell short of all 14 measured coefficients, typically by a third. Our checks add no k-points between the lines that a note describes, so a value can occasionally be off by several times what they show, above all where many bands cross near an edge, as in a supercell."}, "notes": ["Each mass is that of one parabolic band with as many holes and the same conductivity or Seebeck coefficient.", "The values without an axis are for grains of all orientations side by side. In so low a symmetry the axes are the conductivity's principal ones, which are found anew at each doping and temperature.", "While one sign of carrier conducts, the coefficient depends on how the relaxation time changes with energy, and not on its length. The second set of values has scattering in proportion to the density of states, which in doped crystals missed measurements by more, nearly always falling short, and sometimes had the wrong sign.", "Doping only moves the Fermi level in the static crystal's bands, which is crude at 10²¹ per cm³. Phonon drag and polarons are left out, and whether the crystal can be so doped or so heated isn't calculated.", "The remaining notes are on the crystal's structure and ground state.", "The gap in r²SCAN is typically 20 to 30% too narrow, by our tests."], "caution": "Some of these results are doubtful; see the notes after them.", "structure": {"cell": {"a": 4.872, "b": 7.019, "c": 8.162, "alpha": 93.37, "beta": 94.23, "gamma": 107.41}, "sites": [["Zn", "1a", 0, 0, 0], ["Zn", "1h", 0.5, 0.5, 0.5], ["S", "2i", 0.0259, 0.6528, 0.2732], ["S", "2i", 0.3626, 0.7445, 0.8147], ["O", "2i", 0.0977, 0.8241, 0.1778], ["O", "2i", 0.1425, 0.8444, 0.8191], ["O", "2i", 0.1228, 0.3228, 0.5833], ["O", "2i", 0.2654, 0.5736, 0.3048], ["O", "2i", 0.2092, 0.5135, 0.8567], ["O", "2i", 0.4131, 0.1934, 0.0498], ["O", "2i", 0.4609, 0.7342, 0.6521]], "relaxed_in": "r²SCAN", "starting_structure": "a guess, made by putting other elements into another crystal's structure, and relaxing or resizing it with learned potentials"}, "values": {"net_doping_per_cm3": [1e+18, 1e+19, 1e+20, 1e+21], "seebeck_coefficient_microvolt_per_K": {"300 K": [741, 542, 345, 150], "600 K": [781, 582, 383, 181], "900 K": [811, 612, 414, 214]}, "seebeck_coefficient_with_scattering_by_density_of_states_microvolt_per_K": {"300 K": [673, 475, 281, 112], "600 K": [759, 560, 362, 168], "900 K": [799, 601, 403, 206]}, "seebeck_coefficient_by_axis_microvolt_per_K": {"best conducting": {"300 K": [751, 553, 356, 160], "600 K": [787, 588, 390, 186], "900 K": [816, 617, 419, 219]}, "second": {"300 K": [723, 525, 326, 128], "600 K": [765, 566, 367, 166], "900 K": [796, 597, 398, 199]}, "third": {"300 K": [732, 534, 337, 144], "600 K": [780, 582, 383, 182], "900 K": [814, 615, 417, 218]}}, "conductivity_over_relaxation_time_1e18_per_ohm_m_s": {"300 K": [0.0053, 0.053, 0.53, 4.7], "600 K": [0.0034, 0.034, 0.33, 3.0], "900 K": [0.0024, 0.024, 0.24, 2.2]}, "conductivity_over_relaxation_time_by_axis_1e18_per_ohm_m_s": {"best conducting": {"300 K": [0.0096, 0.096, 0.95, 8.9], "600 K": [0.0065, 0.065, 0.64, 5.9], "900 K": [0.0048, 0.047, 0.47, 4.4]}, "second": {"300 K": [0.0046, 0.046, 0.45, 3.7], "600 K": [0.0025, 0.025, 0.25, 2.1], "900 K": [0.0017, 0.017, 0.17, 1.5]}, "third": {"300 K": [0.0018, 0.018, 0.18, 1.5], "600 K": [0.0011, 0.011, 0.11, 0.98], "900 K": [0.0008, 0.008, 0.079, 0.72]}}, "fermi_level_below_the_valence_band_top_eV": {"300 K": [-0.16, -0.1, -0.04, 0.03], "600 K": [-0.38, -0.26, -0.14, -0.01], "900 K": [-0.61, -0.44, -0.26, -0.07]}, "conductivity_mass_in_electron_masses": {"300 K": [5.3, 5.3, 5.3, 6.0], "600 K": [8.3, 8.3, 8.4, 9.4], "900 K": [12, 12, 12, 13]}, "seebeck_mass_in_electron_masses": {"300 K": [6.8, 6.8, 6.8, 6.1], "600 K": [4.6, 4.6, 4.6, 4.1], "900 K": [3.9, 3.9, 3.9, 3.6]}, "highest_power_factor_over_relaxation_time_1e10_W_per_m_K2_s": {"300 K": 11, "600 K": 10, "900 K": 10}, "doping_at_that_power_factor_per_cm3": {"300 K": 7e+20, "600 K": 8e+20, "900 K": 1e+21}, "seebeck_coefficient_at_that_power_factor_microvolt_per_K": {"300 K": 183, "600 K": 198, "900 K": 214}, "gap_of_these_bands_eV": 5.64}, "ground_state": {"method": "r²SCAN", "program": "dft", "energy_above_hull_meV_per_atom": 0, "magnetic_order": "none"}, "notes_on_the_results": {"notes": ["The holes are so heavy that they may hop rather than move in bands, which the calculation assumes.", "The bands have a gap of 5.64 eV, against a gap of 5.64 eV without spin–orbit coupling.", "Within 0.3 eV of their top, the valence bands have maxima at Γ (one valley), at the zone-boundary point k = (0.5, −0.5, 0) (one valley, 0.03 eV lower) and at a point near k = (0.37, 0.02, −0.12) (2 valleys, 0.18 eV lower). Here k is in the reciprocal axes of the conventional cell. Valleys with a barrier of under 15 meV between them count as one. Where two bands cross, the interpolation can make the crossing look like a valley.", "The sums count the calculated bands' states within 1.2 eV of the band edges, with BoltzTraP2's limit on the Fermi function's argument (fd._FD_XMAX) set to 60. For the second set, our script finds the mean squared velocity at each energy in bins of 0.005 meV, on up to eight randomly shifted k-meshes.", "BoltzTraP2 interpolated the bands from 891 k-points that symmetry leaves distinct, and misses further points near the edges by about 1 meV. The crystal's lattice planes lie up to 8.1 Å apart, so each k-point near a band edge was put on a line of 16 across the zone, at right angles to those planes. As a check, the sums were repeated with lines of half as many, and with a Fourier series that is smoother from one line to the next, each time with other random shifts. That changes the given tables of Seebeck coefficients and conductivities by 1% or less, with a coefficient's size taken as at least 86 μV/K and at most 500.", "The highest power factor is sought among the dopings of 10¹⁷ to 10²¹ per cm³ that give the coefficient the carriers' own sign, and leave the Fermi level within 0.5 eV of the gap. At 900 K it is still rising at one of those limits."]}, "run_times": {"this_property": ["r²SCAN+SOC single point with band energies, 3 runs (20 atoms, 40 k-points): from 27 s (bands at 43 k-points) to 67 s (bands at 169 k-points) on 16 vCPUs (AMD EPYC), summing to 2.1 min.", "r²SCAN+SOC single point with band energies, 3 runs (20 atoms, 40 k-points): from 2.8 min to 3.4 min (both of those: bands at 212 k-points) on 16 vCPUs (Intel Xeon), summing to 9.3 min.", "BoltzTraP2, band interpolation and Boltzmann transport, 3 runs (20 atoms, 12 bands): from 15 s (523 irreducible k-points) to 22 s (891 irreducible k-points) on 4 vCPUs (AMD EPYC), summing to 57 s.", "BoltzTraP2, band interpolation and search for valleys (20 atoms, 12 bands, 262 irreducible k-points): 3 s on 4 vCPUs (AMD EPYC).", "Together these used 3.1 vCPU-hours."]}}